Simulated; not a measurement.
{"formula": "Zr5AgIn4", "space_group": "P4/mmm", "property": "electric field gradients and quadrupole couplings", "method": {"name": "r²SCAN", "program": "dft", "known_error": "In our tests on 74 crystals, 83 quadrupole couplings of various elements lay typically 10% from the measured ones, and within 25% four times in five, though small ones can be far off."}, "notes": ["The gradients are for atoms at rest. Vzz is the tensor's principal value of largest size. A coupling is the size of eQVzz/h, for the isotope's tabulated quadrupole moment Q (Stone, IAEA, INDC(NDS)-0833, 2021). A site's number counts its element's sites in the structure's order.", "Spin–orbit coupling is left out, which can move the gradients at and beside In. In our tests it moved some heavy elements' by next to nothing, and Bi's in Bi₂Se₃ by over half."], "caution": "Some of these results are doubtful; see the notes after them.", "values": {"sites": {"Zr1": {"Vzz_1e21_V_per_m2": 4.92, "asymmetry": 0.0, "isotope": "91Zr", "quadrupole_coupling_size_MHz": 20.9, "highest_NQR_line_MHz": 6.28}, "Zr2": {"Vzz_1e21_V_per_m2": 5.31, "asymmetry": 0.0, "isotope": "91Zr", "quadrupole_coupling_size_MHz": 22.6, "highest_NQR_line_MHz": 6.78}, "Zr3": {"Vzz_1e21_V_per_m2": 2.45, "asymmetry": 0.0, "isotope": "91Zr", "quadrupole_coupling_size_MHz": 10.4, "highest_NQR_line_MHz": 3.12}, "Ag": {"Vzz_1e21_V_per_m2": -3.54, "asymmetry": 0.0}, "In1": {"Vzz_1e21_V_per_m2": -15.3, "asymmetry": 0.0, "Vzz_axis": "along c", "isotope": "115In", "quadrupole_coupling_size_MHz": 285, "highest_NQR_line_MHz": 47.6}, "In2": {"Vzz_1e21_V_per_m2": -13.8, "asymmetry": 0.0, "Vzz_axis": "along c", "isotope": "115In", "quadrupole_coupling_size_MHz": 257, "highest_NQR_line_MHz": 42.9}}}, "structure": {"cell": {"a": 3.14, "c": 21.774}, "sites": [["Zr", "1a", 0, 0, 0], ["Zr", "2g", 0, 0, 0.2049], ["Zr", "2g", 0, 0, 0.4068], ["Ag", "1d", 0.5, 0.5, 0.5], ["In", "2h", 0.5, 0.5, 0.1022], ["In", "2h", 0.5, 0.5, 0.3061]], "relaxed_in": "r²SCAN", "starting_structure": "a calculated one from the Alexandria database"}, "ground_state": {"method": "r²SCAN", "program": "dft", "energy_above_hull_meV_per_atom": 20, "magnetic_order": "none"}, "notes_on_the_results": {"notes": ["By Löwdin's projections, In1's p orbital along the axis of Vzz holds 0.96 electrons, and the two across it 0.72 each on average; In2's p orbital along the axis of Vzz holds 0.96 electrons, and the two across it 0.73 each on average. These counts move charge from anions to cations, so they compare only between sites with like neighbours, and to about 0.03 electron. In our tests such counts followed large changes of a gradient, but not always those of about 10%.", "At Zr1, Zr2, Zr3 and Ag, a coarser mesh of k-points may change the gradient by up to a quarter, or by 0.04 × 10²¹ V/m² where it is small."]}, "run_times": {"this_property": ["r²SCAN single point with electric field gradients (10 atoms, 2,028 k-points): 16 s on 16 vCPUs (AMD EPYC).", "r²SCAN single point with electric field gradients (10 atoms, 800 k-points): 22 s on 4 vCPUs (AMD EPYC).", "r²SCAN single point (10 atoms, 484 k-points): 28 s on 4 vCPUs (AMD EPYC).", "Together these used 7.6 vCPU-minutes."]}}